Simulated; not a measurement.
{"formula": "YNi3P2", "space_group": "C2/m", "property": "Bader charges", "method": {"name": "r²SCAN, with Bader's analysis of the density", "program": "our DFT code", "known_error": "In our tests on over 100 crystals, our DFT code's and VASP's mean charges of an element differed by 0.01 e in the median, and by about 0.3 e at most, in perchlorates, where our DFT code's match a calculation with all the electrons."}, "notes": ["Sites are numbered by element in the order of the structure's list, and are given only where an element's atoms differ by 0.05 e or more.", "A Bader charge is not an oxidation state: in a salt it's usually smaller, and in an alloy it also counts how the atoms share the space.", "Our own script averages the atoms' charges, and gives any maximum of the density on a bond between two like atoms of a non-metal or metalloid to those atoms.", "Electrons between the atoms, as in an electride, count as an atom's unless the density has a maximum there."], "values": {"mean_charges_e": {"Y": 1.73, "Ni": -0.03, "P": -0.82}, "charges_of_unlike_sites_e": {"Ni1": 0.0, "Ni2": 0.0, "Ni3": -0.09, "P1": -0.9, "P2": -0.74}, "mean_basin_volumes_Å3": {"Y": 14.1, "Ni": 11.4, "P": 16.2}}, "structure": {"cell": {"a": 14.054, "b": 3.72, "c": 6.803, "beta": 114.71}, "sites": [["Y", "4i", 0.1543, 0, 0.0684], ["Ni", "4i", 0.0427, 0, 0.3662], ["Ni", "4i", 0.3169, 0, 0.5655], ["Ni", "4i", 0.4028, 0, 0.3171], ["P", "4i", 0.1877, 0, 0.6744], ["P", "4i", 0.4808, 0, 0.8208]], "relaxed_in": "r²SCAN", "starting_structure": "a calculated one from the Alexandria database"}, "ground_state": {"method": "r²SCAN", "program": "our DFT code", "energy_above_hull_meV_per_atom": 57, "magnetic_order": "none"}, "notes_on_the_results": {"notes": ["The remaining notes are on the crystal's structure and ground state.", "Another structure of this formula, one from Alexandria in space group C2/m too but with its atoms arranged differently, lies 48 meV per atom below the crystal."]}, "run_times": {"this_property": ["Our DFT code, r²SCAN single point with Bader charges (12 atoms, 648 k-points): 31 s on 16 vCPUs (Intel Xeon)."]}}